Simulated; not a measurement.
{"formula": "Sr6GaN5", "space_group": "P6_3/mcm", "property": "large polarons", "method": {"name": "r²SCAN, by Fröhlich's model and Feynman's solution of it, from the band masses, the Born charges and the vibrations at Γ", "program": "dft", "known_error": "In our tests on six simple semiconductors and halides, the electrons' coupling lay within 20% of the value that follows from measurements in five (listed by Devreese, arXiv:cond-mat/0004497) and was half of it in CuCl (whose measured phonon we took from memory), and holes, edges of d or f bands and compounds of Pb, Bi or Po weren't tested."}, "notes": ["Masses are in electron masses, at the polar phonons' energy from each band edge, and α is the Fröhlich coupling. The model leaves out short-range forces, which can trap a carrier whatever its α."], "caution": "Some of these results are doubtful; see the notes after them.", "structure": {"cell": {"a": 6.671, "c": 12.989}, "sites": [["Sr", "12k", 0.4077, 0, 0.1241], ["Ga", "2a", 0, 0, 0.25], ["N", "4d", "1/3", "2/3", 0], ["N", "6g", 0.7161, 0, 0.25]], "relaxed_in": "r²SCAN", "starting_structure": "a measured one from the Crystallography Open Database"}, "values": {"electron_frohlich_coupling": 1.15, "electron_polaron_binding_meV": 57, "electron_polaron_mass_m_e": 0.43, "hole_frohlich_coupling": 3.05, "hole_polaron_binding_meV": 154, "hole_polaron_mass_m_e": 5.1, "mean_longitudinal_polar_phonon_meV": 48}, "ground_state": {"method": "r²SCAN", "program": "dft", "energy_above_hull_meV_per_atom": 0, "magnetic_order": "none"}, "notes_on_the_results": {"notes": ["ε∞ is 5.38 and ε₀ is 14.4, and 1/ε∞ − 1/ε₀, as a mean over directions, is 0.117. The longitudinal polar modes that screen most lie between 25 and 78 meV. One mean stands for them only roughly.", "Electrons, at Γ: the conductivity mass is 0.35, and α uses ⟨√m⟩² = 0.34. Summed over the polar modes, α is 1.15, and with a mean phonon of 48 meV the length √(ħ/2mω) is 15.3 Å. The polaron is bound by 56.8 meV, and its mass is 0.43.", "Holes, at Γ: the conductivity mass is 2.7, and α uses ⟨√m⟩² = 2.3. Summed over the polar modes, α is 3.05, and with a mean phonon of 48 meV the length √(ħ/2mω) is 5.8 Å. The polaron is bound by 154 meV, and its mass is 5.1. So heavy a carrier, with so short a length, may really be a small polaron, which this model doesn't describe.", "Each band within 0.12 eV of an edge is calculated out to 0.4 Å⁻¹ from it, and interpolated smoothly between the calculated directions. The conductivity mass is from the carriers' mean squared speed in those bands, by Boltzmann's weights. Their kT is set to two fifths of the phonons' energy, so that a parabolic band's current would be carried at that energy.", "For the coupling and the range of masses, a band is taken as a parabola in each direction, which understates α and the polaron's mass where it flattens further out. Where it doesn't reach the phonons' energy, the parabola is fitted where it comes nearest to that, and is rough. In the coupling, a split-off band counts by its Boltzmann factor at 300 K, or is left out if it's over 0.04 eV away and flat in some direction. A polaron's mass is the conductivity mass times the factor that Feynman's whole solution gives for the ellipsoid that best fits its band.", "With so narrow a calculated gap, ε∞ and a light band's mass can be far off, and the polarons' values with them.", "The remaining notes are on the crystal's structure and ground state.", "At its size, the gap in r²SCAN is typically 20 to 40% too narrow, by our tests, and can be under half the real one."]}, "run_times": {"this_property": ["r²SCAN DFPT Γ-point phonons, permittivity and Born charges with their ground state (24 atoms, 108 k-points, further k-points of its own for the field's response): 3.0 min on 16 vCPUs (AMD EPYC).", "r²SCAN single point with band energies (24 atoms, 75 k-points, bands at 42 k-points): 13 s on 16 vCPUs (AMD EPYC).", "Together these used 52 vCPU-minutes."]}}